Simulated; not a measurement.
{"formula": "Ba2CuIrO6", "space_group": "I4/m", "property": "phonon spectrum", "method": {"name": "harmonic phonons by finite displacements in r²SCAN", "program": "The DFT code for the forces and phonopy 4.13 for the interpolation, with our own scripts for the force constants and sums", "known_error": "In our tests of r²SCAN on magnetic insulators, mostly with a U, the highest optical frequency at Γ, without any longitudinal shift, was typically 1% from the measured one and at worst 35% (17 crystals), and the entropy, which lacks the spins' part, up to 22% too low (4)."}, "notes": ["The force constants are from frozen waves at 8 distinct wavevectors, on a superlattice that is at least 11 Å across.", "Its magnetic state has less symmetry than its space group, as has any distortion that comes with it, which can split modes, and where it makes two kinds of one named point, the softer is listed.", "The LO–TO splitting is from Born charges and ε∞ found by perturbation theory with PBEsol+U, on the crystal as relaxed in PBEsol+U, with a U of 7 eV on Cu and 2.5 eV on Ir, so the longitudinal modes and the highest frequency are less sure than the rest.", "The sums over the modes are given whether or not the crystal survives to each temperature, and leave out anharmonicity, thermal expansion and the spins' part.", "An instability between the calculated wavevectors could be missed, as could a weak one to a uniform strain.", "The Debye temperature is that of a Debye spectrum with the same mean frequency, and can lie far from the usual one, which rests on the sound waves.", "The dispersion's lines are in the reciprocal axes of the conventional cell, and run from Γ up to the wave that doubles the primitive cell. A point with * is interpolated, which is least sure for the lowest branches, and can make a real mode imaginary. At ζ = 0 the longitudinal modes have their shift for that direction. The moments make some equivalent directions unlike. Each line is only one of those, and its indices don't say which.", "Wavevectors q are in the reciprocal axes of the conventional cell.", "The values leave out spin–orbit coupling.", "The remaining notes are on the crystal's structure and ground state.", "The magnetic orders were compared without spin–orbit coupling, which is strong on Ir, and can change which is lowest.", "r²SCAN can choose the wrong magnetic order, or give one to a crystal that really has none."], "caution": "The crystal's structure or ground state is in some doubt; see the notes after the results.", "structure": {"cell": {"a": 5.53, "c": 8.709}, "sites": [["Ba", "4d", 0, 0.5, 0.25], ["Cu", "2a", 0, 0, 0], ["Ir", "2b", 0, 0, 0.5], ["O", "4e", 0, 0, 0.2785], ["O", "8h", 0.2308, 0.2727, 0]], "relaxed_in": "r²SCAN", "starting_structure": "a calculated one, made by putting other elements into a structure from the Materials Project or the Crystallography Open Database and relaxing it with the learned potential PET-OMat"}, "values": {"has_imaginary_modes": false, "highest_frequency_cm-1": 710, "optical_frequencies_at_gamma_cm-1": [99, 104, 105, 111, 112, 125, 125, 130, 146, 150, 211, 220, 221, 267, 273, 297, 312, 314, 358, 359, 368, 524, 535, 568, 568, 573, 710], "frequencies_at_zone_boundary_cm-1": {"q = (1/2, 0, 1/2)": [63, 81, 82, 91, 97, 105, 128, 138, 140, 159, 163, 177, 182, 212, 224, 237, 260, 302, 316, 325, 344, 350, 388, 396, 480, 537, 557, 580, 666, 694], "q = (1/2, 1/2, 0)": [72, 82, 85, 92, 94, 121, 131, 136, 140, 145, 158, 192, 210, 220, 242, 249, 287, 298, 303, 309, 344, 350, 404, 411, 529, 560, 565, 569, 650, 670], "q = (0, 0, 1)": [80, 83, 85, 87, 87, 92, 97, 121, 123, 154, 157, 191, 196, 220, 228, 247, 271, 279, 328, 330, 341, 343, 355, 397, 527, 565, 565, 597, 617, 693]}, "dispersion_cm-1": {"(ζ, 0, 0)": {"ζ = 0": [0, 0, 0, 99, 104, 105, 112, 112, 125, 129, 130, 146, 150, 214, 220, 245, 267, 274, 297, 314, 358, 359, 363, 368, 524, 535, 568, 573, 637, 710], "ζ = 1/2*": [66, 69, 79, 93, 104, 114, 127, 132, 136, 159, 166, 178, 180, 212, 225, 244, 252, 311, 313, 322, 345, 352, 389, 392, 480, 527, 574, 580, 657, 696], "ζ = 1": [80, 83, 85, 87, 87, 92, 97, 121, 123, 154, 157, 191, 196, 220, 228, 247, 271, 279, 328, 330, 341, 343, 355, 397, 527, 565, 565, 597, 617, 693]}, "(ζ, ζ, 0)": {"ζ = 0": [0, 0, 0, 99, 104, 105, 112, 112, 125, 130, 130, 146, 150, 211, 220, 247, 268, 274, 298, 314, 358, 359, 362, 368, 525, 535, 568, 573, 637, 710], "ζ = 1/4*": [57, 66, 92, 94, 103, 107, 123, 125, 131, 149, 153, 173, 175, 213, 229, 240, 275, 287, 305, 315, 356, 358, 384, 386, 516, 530, 555, 570, 643, 696], "ζ = 1/2": [72, 81, 84, 92, 94, 121, 132, 135, 141, 145, 157, 192, 211, 220, 242, 250, 287, 297, 303, 310, 343, 351, 404, 410, 530, 562, 565, 567, 647, 672]}, "(0, 0, ζ)": {"ζ = 0": [0, 0, 0, 104, 105, 106, 111, 125, 125, 129, 146, 150, 180, 211, 220, 221, 267, 273, 312, 314, 344, 359, 361, 368, 524, 535, 568, 568, 641, 710], "ζ = 1/2*": [50, 52, 71, 92, 100, 103, 106, 124, 126, 138, 166, 170, 173, 216, 225, 234, 269, 276, 316, 318, 346, 354, 357, 383, 526, 561, 567, 567, 632, 703], "ζ = 1": [80, 83, 85, 87, 87, 92, 97, 121, 123, 154, 157, 191, 196, 220, 228, 247, 271, 279, 328, 330, 341, 343, 355, 397, 527, 565, 565, 597, 617, 693]}}, "density_of_states": {"bin_width_cm-1": 40, "percent_of_modes": [0, 6, 15, 14, 8, 8, 6, 8, 8, 6, 1, 0, 3, 4, 6, 0, 4, 3]}, "mean_frequency_cm-1": 282, "mean_frequency_by_element_cm-1": {"Ba": 108, "Cu": 179, "Ir": 193, "O": 372}, "debye_temperature_of_the_mean_frequency_K": 542, "widest_gap_cm-1": 67, "branch_groups": [{"branches": 24, "range_cm-1": [0, 411], "kinetic_energy_percent": {"O": 51, "Ba": 25, "Cu": 12, "Ir": 12}}, {"branches": 4, "range_cm-1": [478, 597], "kinetic_energy_percent": {"O": 95}}, {"branches": 2, "range_cm-1": [617, 710], "kinetic_energy_percent": {"O": 97}}], "zero_point_energy_meV_per_atom": 52.5, "vibrational_free_energy_meV_per_atom": {"50 K": 52, "100 K": 50, "200 K": 37, "298 K": 15, "600 K": -91, "1000 K": -288}, "vibrational_entropy_J_per_K_mol_atoms": {"50 K": 2.2, "100 K": 7.5, "200 K": 17.4, "298 K": 25.1, "600 K": 40.9, "1000 K": 53.2}, "isochoric_heat_capacity_J_per_K_mol_atoms": {"50 K": 4.8, "100 K": 10.9, "200 K": 17.7, "298 K": 20.8, "600 K": 23.7, "1000 K": 24.5}, "isochoric_specific_heat_at_298_K_J_per_g_K": 0.332, "mean_on_site_force_constant_N_per_m": {"Ba": 107, "Cu": 140, "Ir": 638, "O": 158}, "rms_displacement_along_one_axis_at_298_K_Å": {"Ba": 0.081, "Cu": 0.082, "Ir": 0.059, "O": 0.095}, "rms_displacement_along_one_axis_at_0_K_Å": {"Ba": 0.036, "Cu": 0.042, "Ir": 0.026, "O": 0.061}, "rms_displacement_by_axis_at_298_K_Å": {"Ba": {"c": 0.089, "perpendicular to c": 0.077}, "Cu": {"c": 0.108, "perpendicular to c": 0.066}, "Ir": {"c": 0.063, "perpendicular to c": 0.056}, "O": {"c": 0.105, "perpendicular to c": 0.09}}}, "ground_state": {"method": "r²SCAN", "program": "dft", "energy_above_hull_meV_per_atom": 14, "magnetic_order": "antiferromagnetic"}, "notes_on_the_results": {"notes": ["The optical frequencies at Γ are without the shift of the longitudinal modes, which takes none above the highest.", "The zone's boundary is listed only where a wave doubles the cell. The softest mode there has 53% of its kinetic energy on Ba, 31% on Ir and 16% on O.", "The forces are those of its calculated antiferromagnetic order at 0 K.", "The remaining notes are on the crystal's structure and ground state.", "In its magnetic order, a distortion shifts atoms by up to 0.03 Å, which is averaged out in the structure that is given.", "Without a U, the gap in r²SCAN of a compound with moments on an open d shell can be several times too narrow."]}, "run_times": {"this_property": ["r²SCAN single point, 280 runs (spin-polarised): from 55 s (20 atoms, 240 k-points) to 3.2 min (40 atoms, 120 k-points) on 16 vCPUs, summing to 8.9 h.", "PBEsol+U single point, 8 runs (20 atoms, spin-polarised): from 18 s (24 k-points, light settings) to 33 s (32 k-points) on 4 vCPUs (AMD EPYC), summing to 3.5 min.", "PBEsol+U single point, 2 runs (20 atoms, spin-polarised): 46 s (192 k-points) and 47 s (168 k-points) on 16 vCPUs (AMD EPYC).", "PBEsol+U search for the lowest filling of the orbitals, 2 runs (20 atoms, 12 k-points, spin-polarised, light settings): 12 to 40 s each on 4 vCPUs (AMD EPYC).", "PBEsol+U relaxation (20 atoms, 90 k-points, spin-polarised, 7 steps): 50 s on 16 vCPUs (AMD EPYC).", "PBEsol+U single point with band energies, 3 runs (20 atoms, 168 k-points, spin-polarised): from 36 s (bands at 15 k-points) to 98 s (bands at 275 k-points) on 16 vCPUs (AMD EPYC), summing to 2.9 min.", "PBEsol+U DFPT permittivity and Born charges with their ground state (20 atoms, 168 k-points, further k-points of its own for the field's response, spin-polarised): 3.8 min on 16 vCPUs (AMD EPYC).", "phonopy, phonon spectrum and thermal properties from given force constants (10 atoms): 6 s on 4 vCPUs (AMD EPYC).", "phonopy, phonon density of states from given force constants (10 atoms): 4 s on 4 vCPUs (AMD EPYC).", "phonopy, phonon dispersion from given force constants (10 atoms): 2 s on 4 vCPUs (AMD EPYC).", "Together these used 145 vCPU-hours."]}}